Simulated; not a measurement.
{"formula": "USeCl", "space_group": "P-1", "property": "refractive index and optical absorption", "method": {"name": "r²SCAN+rVV10 by independent particles, moved to HSE06's gap, without excitons, local fields, phonons or spin–orbit coupling", "program": "dft", "known_error": "We have no test on magnets, and in our tests on 54 other crystals with direct gaps over 1.2 eV, it missed the refractive index measured below the gap by 3% on average."}, "notes": ["Spin–orbit coupling, which is left out, splits a partly filled f shell, and may change the gap and this spectrum markedly.", "The onsets share the error of HSE06's gap. We have no test on such magnets, and in our tests on four magnetic dioxides of actinides HSE06 missed the measured gap by 0.3 eV on average.", "Coordinates of k are in the reciprocal axes of the conventional cell.", "The remaining notes are on the crystal's structure and ground state.", "A partly filled 5f shell has several states in r²SCAN, and a calculation can end in one that is up to 0.1 eV per atom above the lowest, with another gap and another ranking of the magnetic orders. An order of the 5f electrons can distort a crystal far more here than it really does: in our tests it strained a cubic one by 3.5%.", "The ground state's moments on uranium are the spins alone, without the orbital moments that spin–orbit coupling brings. The real moments on uranium, and their order, may be quite different, or they may vanish.", "r²SCAN puts the filled 5f levels of uranium too high and the empty ones too low, so the real gap may be much wider than r²SCAN's.", "With spin–orbit coupling a gap in r²SCAN+rVV10 is usually too narrow, so it needn't be nearer the real one than the gap without.", "r²SCAN+rVV10 can choose the wrong magnetic order, or give one to a crystal that really has none."], "caution": "Some of these results are doubtful; see the notes after them.", "values": {"refractive_index_at_long_wavelengths": 2.5, "electronic_permittivity": 6.24, "refractive_index_at_589_nm": 2.88, "refractive_index_at_589_nm_by_polarisation": {"at 36° from c": 2.73, "nearly perpendicular to the ac plane": 2.81, "at 36° from a": 3.18}, "birefringence_at_long_wavelengths": 0.301, "birefringence_at_589_nm": 0.445, "abbe_number": null, "onset_of_direct_absorption_at_1_per_μm_eV": 1.73, "onset_above_band_gap_eV": 0.08, "onset_of_direct_absorption_at_10_per_μm_eV": 1.89, "direct_absorption_at_589_nm_per_μm": 23, "efficiency_of_an_ideal_solar_cell_0.5_μm_thick_by_direct_absorption_percent": 26.6}, "structure": {"cell": {"a": 5.678, "b": 7.278, "c": 8.784, "alpha": 89.82, "beta": 89.81, "gamma": 71.61}, "sites": [["U", "2i", 0.1703, 0.1987, 0.1245], ["U", "2i", 0.171, 0.1975, 0.6267], ["Se", "2i", 0.2815, 0.9162, 0.3751], ["Se", "2i", 0.2813, 0.9156, 0.876], ["Cl", "2i", 0.2378, 0.4359, 0.3737], ["Cl", "2i", 0.2433, 0.4361, 0.8747]], "relaxed_in": "r²SCAN+rVV10", "starting_structure": "a calculated one from the Alexandria database"}, "ground_state": {"method": "r²SCAN+rVV10", "program": "dft", "energy_above_hull_meV_per_atom": 69, "magnetic_order": "ferromagnetic", "kind_of_order_is_decided_in_this_method": false}, "notes_on_the_results": {"notes": ["Every transition is moved up by 1.07 eV, which makes the least direct gap 1.73 eV, as in HSE06. The band gap in HSE06 is 1.65 eV, and without phonons nothing is absorbed between the two. The calculated cell is nearly 2 copies of a smaller one, whose bands it folds together, so the least direct gap here may be an indirect gap of that smaller cell.", "The transition across r²SCAN+rVV10's least direct gap, at a point near k = (0.15, −0.02, 0.28) in this cell's folded zone, is weak: its Kane energy 2|p|²/m is 0.15 eV, as a mean over polarisations. The first transition at that point whose mean Kane energy is 1 eV or more lies 2.66 eV higher.", "Some polarisation reaches 1 per μm at 1.73 eV, and at 1.84 eV all of them do, a spread of 0.11 eV. The first polarisation lies at 28° from a and the last at 44° from b, 78° apart.", "Up to 9 eV, the mean ε₂, smoothed by 0.1 eV, has peaks of 5.6 at 2.1 eV and 5.2 at 5.8 eV.", "Light of 589 nm lies above the direct gap, so the index there is the real part of a complex one, which we haven't tested and which can change fast with the wavelength. The mean index doesn't rise from 656 nm to 486, where it is 3.31 and 2.12, so it has no Abbe number.", "Sunlight (AM1.5G) offers 23.9 mA/cm² above the band gap of 1.65 eV, of which a film 500 nm thick on a mirror, with no reflection at its front, absorbs 21.3 by direct transitions. With only the radiative loss of a perfect absorber with that gap, a film's efficiency would be 26.6%. That is as uncertain as the absorption near the edge.", "The shift exceeds the gap that it corrects, so the strength of the absorption near the edge is uncertain. Where that absorption is strong, the index is uncertain too, even at long wavelengths. In a magnet one shift for all transitions is crude, and those within an ion's own shell, which colour many such crystals, are missing. With uranium, spin–orbit coupling could lower the edge by anything from almost nothing to about 1.2 eV, and no value from this spectrum is corrected for that. If p, d or f levels of uranium form a band edge, spin–orbit coupling mixes them, which can brighten a weak or forbidden transition, though not one that parity forbids, and can shrink the spread between polarisations. r²SCAN+rVV10 misplaces the f levels of uranium, so the transitions from or to them are unreliable.", "The remaining notes are on the crystal's structure and ground state.", "The crystal's structure is within 0.1 Å of space group P2_1/m.", "The crystal's relaxation began in space group Pmmn with 6 atoms in the primitive cell, and didn't keep that symmetry.", "The magnetic order is undecided, since an order that lay near or below parallel spins in rougher runs has no final run on this structure."]}, "run_times": {"this_property": ["HSE06 single point with band energies, 2 runs (12 atoms, 24 k-points, bands at 8 k-points, spin-polarised): 24 to 34 min each on 16 vCPUs (Intel Xeon).", "PBEsol+U single point, 2 runs (12 atoms, 8 k-points, spin-polarised): 35 s to 6.7 min each on 4 vCPUs (Intel Xeon).", "PBEsol+U search for the lowest filling of the orbitals (12 atoms, 8 k-points, spin-polarised, light settings): 7.6 min on 4 vCPUs (Intel Xeon).", "r²SCAN+rVV10 single point with independent-particle optics, with its SCF unconverged, 4 runs (12 atoms, 140 k-points, spin-polarised): from 7.1 min to 17 min (both of those: 1 k-point for the optics, 68 empty bands) on 16 vCPUs (Intel Xeon), summing to 41 min.", "r²SCAN+rVV10 single point with independent-particle optics, 2 runs (12 atoms, 140 k-points, spin-polarised): 22 min (1 k-point for the optics, 68 empty bands) and 48 min (110 empty bands, k·p interpolation between the k-points) on 32 vCPUs (Intel Xeon).", "Together these used 65 vCPU-hours."]}}